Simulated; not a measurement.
{"formula": "Ta2VMn3", "space_group": "P6_3/mmc", "property": "Bader charges", "method": {"name": "r²SCAN, with Bader's analysis of the density", "program": "our DFT code", "known_error": "In our tests on over 100 crystals, our DFT code's and VASP's mean charges of an element differed by 0.01 e in the median, and by about 0.3 e at most, in perchlorates, where our DFT code's match a calculation with all the electrons."}, "notes": ["A Bader charge is not an oxidation state: in a salt it's usually smaller, and in an alloy it also counts how the atoms share the space.", "Our own script averages the atoms' charges, and gives any maximum of the density on a bond between two like atoms of a non-metal or metalloid to those atoms.", "Electrons between the atoms, as in an electride, count as an atom's unless the density has a maximum there.", "The values leave out spin–orbit coupling.", "The remaining notes are on the crystal's structure and ground state.", "r²SCAN can give a metal moments that are too large, or that the real one lacks, and can choose the wrong order."], "caution": "The crystal's structure or ground state is in some doubt; see the notes after the results.", "values": {"mean_charges_e": {"Ta": 0.57, "V": 0.47, "Mn": -0.53}, "mean_basin_volumes_Å3": {"Ta": 16.5, "V": 11.4, "Mn": 13.7}}, "structure": {"cell": {"a": 4.966, "c": 7.996}, "sites": [["Ta", "4f", "1/3", "2/3", 0.0664], ["V", "2a", 0, 0, 0], ["Mn", "6h", 0.8282, 0.6564, 0.25]], "relaxed_in": "r²SCAN", "starting_structure": "a calculated one from the Open Quantum Materials Database"}, "ground_state": {"method": "r²SCAN", "program": "our DFT code", "energy_above_hull_meV_per_atom": 21, "magnetic_order": "antiferromagnetic"}, "notes_on_the_results": {"notes": ["The remaining notes are on the crystal's structure and ground state.", "In its magnetic order, a distortion strains the crystal by up to 1.1% and shifts atoms by up to 0.04 Å, which is averaged out in the structure that is given."]}, "run_times": {"this_property": ["Our DFT code, r²SCAN single point with Bader charges (24 atoms, 240 k-points, spin-polarised): 2.4 min on 16 vCPUs (Intel Xeon)."]}}